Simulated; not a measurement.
{"material": "amorphous SiO₂/largely crystalline HfO₂ with an oxide layer of Ho, at 10.9×10¹⁴ cations/cm²", "family": "thinner and thicker dipole layers between amorphous silica and largely crystalline hafnia", "design": {"dopant": "Ho", "codopant": null, "share": 50, "cations": 12}, "added_cations_1e14_per_cm2": {"Ho": 10.88}, "method": "Learned potentials made this structure. NEP89 quenched the two films, and PET-MAD relaxed them, and then, with every mass set to 25 u, melted the middle of the stack at 5000 K, held it at 3200 K for 4.5 ps, cooled it to 1400 K in 9 ps and then to 100 K, and relaxed it. r²SCAN in our DFT code at 500 eV (PAW, Γ point, dipole correction) then relaxed it for up to 12 steps, towards 0.12 eV/Å. Atoms tagged 0 stayed where the potentials put them, and those tagged 2 moved as one body. The undoped stacks' and crystalline oxides' values were calculated beforehand in our DFT code, with the same PAW files. A threshold shift is the vacuum step of a blank, which is the same stack with a layer of HfO₂, less this stack's. The learned potential is poor for open 4f shells, so it melted Y in place of Ho, and only the DFT relaxation tells the two apart. There Ho is trivalent, with its 4f electrons held in the core, so their levels are left out of the gap. The blank's layer has as many cations as this one. What HSE06 adds to the blank is taken from a blank with eight. No cell was tested for whether bonds still join the silica to the hafnia.", "check_against_measurements": "At this dose the method failed its check. With La, Al and Y, mean shifts from the blank were 0.37 V off, where predicting no shift gives 0.29, though the three came out in the measured order. From the stack with no layer, which wasn't the check's zero, they were 0.20 V off. The measured values were interpolated or scaled from other doses, and the other elements and quantities are unchecked at this one. No measured shift was compared for Ho.", "limits": "There is no silicon channel, gate metal or fixed charge, and the layer was put at the interface by hand. The potentials have no explicit long-range electrostatics. PET-MAD's energies favour large dipoles more than r²SCAN's do, so it probably exaggerates differences between layers. The slab's free faces can set its gap. The melt's height is fixed by an assumed volume for each oxide, which the added thickness mostly repeats.", "note": "This is one small glass. Its step scatters from glass to glass by 0.6 to 1.2 V, depending on the layer, so only the mean of many is a prediction. A state's shares are as our DFT code divides it among the atoms, and another division would give other shares.", "caution": "Some of these results are doubtful; see the notes after them.", "zero_of_the_shifts": "The blank only adds HfO₂ to HfO₂, which should shift nothing, yet its vacuum step lies 0.41 ± 0.05 V from that of the stack with no layer, for an unknown cause. So the zero of these shifts is unsure by about that much, and those from the blank were mostly more negative than the measured ones.", "threshold_shift_of_all_cells_V": {"mean": -0.715, "standard_error": 0.075, "cells": 128, "mean_from_the_stack_with_no_layer": -0.305}, "r2SCAN": {"vacuum_step_hafnia_less_silica_eV": -1.017, "slab_gap_eV": 3.58, "highest_filled_state_shares": {"O": 0.95, "Si": 0.0, "Hf": 0.05, "Ho": 0.0}, "lowest_empty_state_shares": {"O": 0.4, "Si": 0.0, "Hf": 0.6, "Ho": 0.01}, "threshold_shift_V": -0.778, "largest_force_left_eV_per_angstrom": 0.208, "dopants": {"Ho": {"effective_coordination_number": 5.14, "oxygen_bond_angstrom": 2.253, "share_of_its_oxygens_on_Si": 0.36, "share_of_its_oxygens_on_Hf": 0.62}}, "Si_O_Si_bridges": 40, "oxygens_on_one_Si": 16, "O_O_bonds": 0}, "structure_from_the_learned_potentials": {"cell_angstrom": [10.5, 10.5, 31.0], "elements": "O O O O O O O O O O Si O O Si O Si O Si Si Si O O Si O Si Si O O O O O O O O O Si Si Si Si O O O O Si Si Si Si O O O O O O Si O Si Si Si O Si Si O O O Si O O O O O O O O O Hf O O Hf O O O O Hf Hf O Hf Hf O O O O O O O Hf Hf Hf O O O Hf O O O O Hf O O O O O Hf Hf O O O O Hf O O O Hf Hf O O Hf Hf O O O Hf O Hf O O Hf Hf O Hf O Hf O O O Ho O O O O Ho Ho O O O O O Ho O Ho Ho O O Ho Ho Ho O Ho O O O O Ho O Ho", "tags": "111111010110011001101100110001111110100000001100101011010100010101000000212212122222111121121111122112211112221212222211212122112222211111212211111111111111111111111111111111", "positions_angstrom": [[10.111, 3.882, 10.638], [3.275, 5.279, 13.194], [9.665, 10.08, 11.038], [1.507, 0.253, 9.928], [1.567, 7.002, 12.156], [1.102, 10.21, 12.884], [4.453, 9.65, 6.954], [8.941, 0.112, 13.415], [8.537, 1.467, 6.506], [9.509, 6.348, 11.227], [2.764, 5.93, 11.782], [7.376, 3.233, 5.193], [0.946, 4.693, 7.195], [6.215, 2.916, 15.086], [5.613, 0.174, 10.823], [6.876, 3.673, 9.116], [5.668, 2.308, 6.718], [5.44, 9.224, 11.655], [1.216, 3.571, 10.572], [7.638, 4.477, 6.234], [7.63, 4.633, 10.193], [6.948, 2.116, 9.62], [7.037, 1.801, 5.978], [3.736, 7.984, 9.013], [10.074, 9.777, 12.578], [0.01, 10.302, 9.675], [4.227, 7.091, 6.607], [0.634, 2.072, 6.786], [2.06, 8.692, 7.088], [9.907, 8.205, 12.992], [7.163, 4.263, 15.102], [4.118, 6.343, 10.959], [6.385, 8.926, 12.94], [1.812, 2.648, 11.763], [0.925, 3.493, 18.136], [10.15, 5.696, 7.218], [10.45, 6.752, 12.508], [1.544, 3.213, 7.524], [5.978, 0.838, 9.365], [6.539, 0.26, 5.601], [0.088, 8.867, 8.92], [5.784, 6.479, 8.583], [7.687, 3.846, 7.732], [4.573, 2.698, 7.844], [7.902, 0.57, 14.548], [4.888, 7.152, 9.78], [0.469, 8.68, 7.338], [9.09, 5.178, 6.093], [5.901, 8.135, 10.553], [5.279, 3.87, 8.758], [6.991, 1.852, 14.039], [10.352, 9.984, 6.562], [4.758, 3.526, 14.672], [6.18, 8.557, 14.537], [9.738, 0.863, 8.693], [1.04, 7.672, 18.656], [5.798, 6.813, 6.976], [9.195, 5.165, 10.185], [4.536, 1.378, 8.8], [9.944, 0.983, 7.092], [3.575, 8.362, 7.424], [8.797, 1.145, 15.785], [6.461, 5.6, 6.147], [2.021, 4.961, 10.717], [6.073, 9.755, 6.817], [6.116, 2.112, 16.482], [9.519, 5.755, 8.712], [6.605, 8.215, 6.665], [3.15, 3.108, 7.183], [6.627, 10.364, 8.233], [1.504, 2.949, 9.112], [10.481, 7.232, 6.821], [4.652, 1.441, 23.99], [9.709, 8.813, 21.131], [1.15, 8.162, 25.38], [1.147, 9.416, 23.796], [5.73, 5.159, 17.471], [6.398, 5.578, 24.279], [5.96, 10.403, 17.926], [1.152, 6.691, 23.992], [6.398, 4.203, 25.749], [8.146, 9.418, 23.797], [9.899, 5.579, 24.279], [4.651, 2.91, 25.381], [2.209, 6.523, 19.056], [1.051, 2.527, 22.089], [4.177, 6.194, 18.423], [9.928, 6.082, 22.101], [8.149, 6.694, 23.989], [7.66, 7.264, 18.758], [2.842, 0.183, 22.144], [1.152, 4.165, 23.8], [7.119, 8.32, 21.138], [6.347, 0.359, 22.187], [1.197, 6.092, 21.196], [1.038, 9.734, 21.213], [4.594, 1.104, 21.411], [2.901, 1.763, 25.807], [2.899, 4.204, 25.758], [4.587, 8.299, 14.777], [7.758, 3.608, 21.753], [9.894, 1.764, 25.807], [2.901, 7.014, 25.807], [6.386, 5.244, 22.215], [4.805, 6.463, 20.397], [8.598, 6.967, 20.648], [1.245, 4.134, 20.638], [6.399, 9.454, 25.755], [8.15, 1.446, 23.981], [4.649, 6.693, 23.988], [4.212, 1.496, 19.509], [9.897, 0.328, 24.28], [4.587, 4.578, 21.474], [6.398, 7.012, 25.806], [9.899, 7.014, 25.805], [4.655, 9.417, 23.794], [4.646, 4.166, 23.798], [2.899, 0.328, 24.279], [7.907, 10.128, 19.385], [1.176, 1.458, 20.332], [1.148, 1.441, 23.996], [6.31, 8.816, 19.236], [4.651, 8.162, 25.379], [10.162, 0.519, 22.201], [2.9, 9.455, 25.748], [8.149, 2.912, 25.376], [7.843, 0.904, 17.674], [3.361, 1.101, 13.54], [8.149, 4.17, 23.794], [6.404, 1.761, 25.804], [8.148, 8.163, 25.38], [9.898, 4.206, 25.751], [6.402, 0.326, 24.279], [2.98, 5.657, 22.202], [3.265, 5.71, 16.52], [2.469, 2.797, 19.387], [8.226, 10.336, 21.392], [0.947, 3.182, 15.176], [1.149, 2.914, 25.384], [4.703, 9.596, 20.38], [2.9, 5.576, 24.284], [9.894, 9.455, 25.752], [9.804, 1.134, 18.166], [8.31, 4.826, 20.283], [0.869, 1.442, 16.692], [7.704, 2.701, 18.423], [0.652, 7.392, 17.147], [5.816, 2.955, 21.077], [3.89, 9.254, 12.075], [9.367, 3.949, 14.607], [9.68, 2.925, 19.48], [9.791, 3.234, 21.975], [9.465, 4.988, 16.422], [2.793, 1.837, 17.63], [10.284, 5.582, 13.602], [8.186, 1.792, 20.872], [1.104, 5.245, 16.824], [10.427, 6.893, 19.643], [5.594, 3.046, 18.419], [2.711, 3.086, 13.824], [6.77, 7.152, 15.15], [3.226, 2.807, 21.64], [2.825, 9.635, 14.237], [4.213, 8.047, 21.845], [2.872, 0.636, 11.394], [6.989, 9.852, 15.183], [4.751, 5.792, 15.006], [2.262, 10.211, 16.217], [4.741, 8.045, 18.051], [2.031, 7.997, 21.521], [1.459, 9.181, 19.168], [7.659, 6.03, 16.903], [3.942, 4.255, 19.402], [3.685, 10.265, 17.995]]}, "structure_after_r2SCAN": {"cell_angstrom": [10.5, 10.5, 31.0], "elements": "O O O O O O O O O O Si O O Si O Si O Si Si Si O O Si O Si Si O O O O O O O O O Si Si Si Si O O O O Si Si Si Si O O O O O O Si O Si Si Si O Si Si O O O Si O O O O O O O O O Hf O O Hf O O O O Hf Hf O Hf Hf O O O O O O O Hf Hf Hf O O O Hf O O O O Hf O O O O O Hf Hf O O O O Hf O O O Hf Hf O O Hf Hf O O O Hf O Hf O O Hf Hf O Hf O Hf O O O Ho O O O O Ho Ho O O O O O Ho O Ho Ho O O Ho Ho Ho O Ho O O O O Ho O Ho", "tags": "111111010110011001101100110001111110100000001100101011010100010101000000212212122222111121121111122112211112221212222211212122112222211111212211111111111111111111111111111111", "positions_angstrom": [[10.126, 3.887, 10.636], [3.188, 5.498, 13.172], [9.784, 10.133, 11.013], [1.589, 0.258, 9.815], [1.535, 7.126, 11.939], [1.298, 10.191, 12.8], [4.453, 9.65, 6.954], [9.194, 0.289, 13.34], [8.537, 1.467, 6.506], [9.489, 6.283, 11.339], [2.737, 6.032, 11.712], [7.376, 3.233, 5.193], [0.946, 4.693, 7.195], [6.353, 3.178, 14.478], [5.62, 0.195, 10.801], [6.876, 3.673, 9.116], [5.668, 2.308, 6.718], [5.506, 9.267, 11.634], [1.229, 3.578, 10.559], [7.638, 4.477, 6.234], [7.636, 4.636, 10.191], [6.949, 2.118, 9.607], [7.037, 1.801, 5.978], [3.736, 7.984, 9.013], [10.237, 9.849, 12.531], [0.08, 10.323, 9.632], [4.227, 7.091, 6.607], [0.634, 2.072, 6.786], [2.06, 8.692, 7.088], [9.945, 8.304, 12.959], [7.307, 4.504, 14.531], [4.133, 6.351, 10.924], [6.579, 9.131, 12.834], [1.846, 2.625, 11.704], [1.197, 4.134, 17.613], [10.15, 5.696, 7.218], [10.502, 6.854, 12.507], [1.544, 3.213, 7.524], [5.978, 0.838, 9.365], [6.539, 0.26, 5.601], [0.088, 8.867, 8.92], [5.784, 6.479, 8.583], [7.687, 3.846, 7.732], [4.573, 2.698, 7.844], [8.015, 0.914, 14.216], [4.906, 7.175, 9.773], [0.469, 8.68, 7.338], [9.09, 5.178, 6.093], [5.93, 8.142, 10.549], [5.279, 3.87, 8.758], [7.034, 2.017, 13.479], [10.352, 9.984, 6.562], [4.904, 3.842, 14.184], [6.416, 8.859, 14.452], [9.738, 0.863, 8.693], [1.183, 8.246, 18.157], [5.798, 6.813, 6.976], [9.199, 5.17, 10.201], [4.536, 1.378, 8.8], [9.944, 0.983, 7.092], [3.575, 8.362, 7.424], [8.817, 1.831, 15.312], [6.461, 5.6, 6.147], [2.032, 4.966, 10.712], [6.073, 9.755, 6.817], [6.241, 2.433, 15.899], [9.519, 5.755, 8.712], [6.605, 8.215, 6.665], [3.15, 3.108, 7.183], [6.627, 10.364, 8.233], [1.504, 2.949, 9.112], [10.481, 7.232, 6.821], [4.792, 2.135, 23.477], [9.85, 9.508, 20.636], [1.29, 8.856, 24.867], [1.288, 10.11, 23.284], [5.762, 5.665, 16.896], [6.539, 6.271, 23.766], [6.006, 11.13, 17.633], [1.292, 7.384, 23.479], [6.538, 4.897, 25.237], [8.286, 10.112, 23.284], [10.04, 6.273, 23.766], [4.792, 3.604, 24.868], [2.389, 7.214, 18.705], [1.152, 3.15, 21.551], [4.284, 6.821, 17.977], [10.063, 6.753, 21.599], [8.289, 7.387, 23.476], [7.756, 7.894, 18.333], [2.915, 0.927, 21.66], [1.293, 4.858, 23.287], [7.261, 9.005, 20.679], [6.53, 1.03, 21.68], [1.359, 6.764, 20.706], [1.181, 10.397, 20.702], [4.738, 1.79, 21.023], [3.042, 2.457, 25.294], [3.039, 4.898, 25.245], [4.826, 8.602, 14.693], [7.931, 4.289, 21.222], [10.035, 2.458, 25.294], [3.042, 7.708, 25.294], [6.574, 5.958, 21.694], [4.985, 7.124, 19.913], [8.742, 7.664, 20.209], [1.365, 4.821, 20.117], [6.539, 10.148, 25.242], [8.29, 2.14, 23.468], [4.79, 7.386, 23.475], [4.308, 2.159, 19.156], [10.037, 1.022, 23.767], [4.77, 5.226, 20.999], [6.538, 7.706, 25.293], [10.04, 7.708, 25.292], [4.796, 10.111, 23.282], [4.787, 4.859, 23.286], [3.039, 1.022, 23.766], [8.076, 10.74, 18.878], [1.349, 2.106, 19.755], [1.289, 2.135, 23.484], [6.44, 9.454, 18.823], [4.791, 8.856, 24.866], [10.326, 1.238, 21.679], [3.04, 10.149, 25.235], [8.29, 3.606, 24.863], [7.898, 1.578, 17.248], [3.52, 1.238, 13.404], [8.29, 4.864, 23.281], [6.544, 2.455, 25.291], [8.289, 8.856, 24.868], [10.038, 4.9, 25.238], [6.542, 1.019, 23.766], [3.157, 6.363, 21.686], [3.347, 6.215, 16.151], [2.63, 3.529, 18.963], [8.39, 11.079, 20.859], [1.093, 3.451, 14.868], [1.29, 3.608, 24.871], [4.797, 10.227, 19.973], [3.041, 6.27, 23.771], [10.035, 10.149, 25.239], [9.865, 1.949, 17.661], [8.438, 5.503, 19.692], [1.192, 2.017, 16.496], [7.594, 3.392, 17.896], [0.864, 7.859, 16.643], [5.953, 3.56, 20.855], [3.968, 9.267, 12.087], [9.424, 4.065, 14.557], [9.75, 3.799, 18.78], [9.932, 3.946, 21.461], [9.528, 5.144, 16.375], [3.239, 2.642, 17.12], [10.537, 5.825, 13.764], [8.368, 2.506, 20.264], [1.195, 5.763, 16.056], [10.548, 7.542, 19.15], [5.431, 3.45, 17.643], [2.856, 3.238, 13.612], [7.037, 7.466, 15.019], [3.316, 3.527, 21.172], [3.024, 9.866, 14.253], [4.348, 8.634, 21.37], [2.91, 0.605, 11.35], [7.198, 10.22, 15.02], [4.96, 6.087, 14.756], [2.467, 10.756, 16.082], [4.832, 8.703, 17.666], [2.184, 8.691, 21.046], [1.552, 9.781, 18.663], [7.801, 6.38, 16.793], [4.181, 4.892, 18.945], [3.836, 10.855, 17.805]]}, "notes_on_the_results": {"known_limit": "Where our DFT code holds a lanthanide's 4f shell in the core, it uses pslibrary's PAW files with an added f projector. That projector was set by agreement with VASP, so a repeat in VASP isn't wholly independent. "}, "run_times": ["melt and quench of 2 cells with the learned potential PET-MAD, 64 runs (174 atoms): 2,765 to 5,926 s each on 4 vCPUs (AMD EPYC, Intel Xeon).", "r²SCAN relaxation in our DFT code, 128 runs (174 atoms): 174 to 1,104 s each on 16 vCPUs (AMD EPYC, Intel Xeon).", "HSE06 single point in our DFT code, 4 runs (174 atoms): 585 to 1,023 s each on 16 vCPUs (AMD EPYC, Intel Xeon)."]}